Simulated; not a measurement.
{"material": "Cmcm ZrSi₂(010) on P-3m1 Ni₂In₃(0001)", "family": "joints between two conductors", "design": {"substrate": "Ni2In3", "film": "ZrSi2", "fit": 1}, "method": "One abrupt interface between two stoichiometric slabs in vacuum, at 0 K, with the film strained to the substrate. Indices are on the axes of each space group's standard setting. Each crystal was relaxed beforehand in r²SCAN+rVV10 in VASP. The learned potential PET-MAD ranked its faces and endings, and with D3 chose the arrangement, and but for magnetic metals and some other magnets set the film's thinning and inner displacements and each slab's far face, which DFT holds as they are. r²SCAN+rVV10 in our DFT code (PAW, 480 eV, dipole correction) relaxed up to 6 Å on each side of the interface, and the same atoms of each slab alone, for up to three pairs of endings. The values are those of the pair with the highest work of separation less the cost of its two cuts, which is the potential's less what the bare slabs gain in DFT.", "check_against_measurements": {"summary": "The works were compared with published values for 30 pairs. The 6 pairs of solid elements, whose values rest on estimated surface energies, were 0.27 J/m² off (root mean square), but the 24 of a metal on a carbide, nitride or boride, mostly measured as liquid drops and then raised by 28% (the median by which the solid metals' calculated surface energies exceed their liquids' measured surface tensions), were 1.3 J/m² too high on average, and their differences hardly beat predicting none (1.15 against 1.26 J/m²). The work functions of 41 faces, nearly all of elements, were 0.31 eV off, and 0.11 eV too low on average. Works between other compounds, and the distance, are unchecked. About a fifth of the library was added after this comparison: most of its magnets, ordered alloys and semimetals, every crystal of over 24 atoms, and those with Pr, Nd or a noble gas.", "properties": {"work of separation": {"bar": "missed, with an error in a change of 1.18 J/m², against a bar of 0.45 and 1.44 for predicting no change", "least_change_taken_as_resolved": "1.45 J/m²"}, "contact potential": {"bar": "missed, with an error in a change of 0.41 eV, against a bar of 0.30 and 0.82 for predicting no change", "least_change_taken_as_resolved": "0.45 eV"}}}, "warnings": ["Nothing tests how far the two crystals would react in time, or whether this interface could be grown. Other faces, endings or oxygen contents can give very different values."], "caution": "Some of these results are doubtful; see the notes after them.", "substrate": {"formula": "Ni2In3", "space_group": "P-3m1", "lattice_lengths_A": [4.377, 4.377, 5.264], "face": "(0001)", "cells_in_the_ending": 1, "outer_planes_before_relaxing": "In, Ni at 1.1 Å, In at 1.9 Å, Ni at 2.6 Å", "on_the_relaxed_bare_face": "each element's outermost atom lies at a depth of 0.0 Å for In and 1.1 Å for Ni", "bare_work_function_eV": 4.34}, "film": {"formula": "ZrSi2", "space_group": "Cmcm", "lattice_lengths_A": [3.682, 14.811, 3.664], "face": "(010)", "cells_in_the_ending": 1, "outer_planes_before_relaxing": "Zr, Si at 0.8 Å, Si at 2.3 Å", "on_the_relaxed_bare_face": "each element's outermost atom lies at a depth of 0.0 Å for Si and 0.8 Å for Zr", "note": "The lattice lengths are the unstrained crystal's, and the bare levels the strained film's.", "bare_work_function_eV": 4.12}, "fit": "6 cells of ZrSi₂(010) on 5 of Ni₂In₃(0001), with [100] along [1-100], in 83.0 Å² and 147 atoms; the film is strained by +2.9% and −0.4% in the plane and −0.9% along its normal", "values": {"work_of_separation_J_per_m2": 2.39, "shortest_distance_across_A": 2.73, "contact_potential_eV": -0.22}, "standard_errors": {}, "definitions": {"work_of_separation_J_per_m2": "The energy to part the interface into two relaxed slabs, with the film still strained.", "shortest_distance_across_A": "The shortest distance between an atom of the substrate and one of the film.", "contact_potential_eV": "The film's work function less the substrate's, on the bare faces that join."}, "search": ["the learned potential PET-MAD, with D3's dispersion, relaxed 30 placings of 3 pairs of endings, and has a work of separation of 2.60 J/m² for this one", "Ni₂In₃ ends, before relaxing and in one cell of its face, in In, Ni at 1.1 Å, In at 1.9 Å, Ni at 2.6 Å", "ZrSi₂ ends, before relaxing and in one cell of its face, in Zr, Si at 0.8 Å, Si at 2.3 Å"], "other_endings": ["in the same DFT with ZrSi₂ ending in Si, Zr at 0.8 Å, Si₂ at 2.9 Å, which ranks 0.32 J/m² behind: contact potential −0.13 eV and work of separation 2.07 J/m², with a bare work function of 4.21 eV for ZrSi₂ and Si–Ni nearest across (its joined cell's furthest atom, of Si, moved 0.78 Å)", "in the same DFT with ZrSi₂ ending in Si₂, Zr at 2.1 Å, Si at 2.9 Å, which ranks 0.38 J/m² behind: contact potential +1.11 eV and work of separation 2.13 J/m², with a bare work function of 5.45 eV for ZrSi₂ and Si–Ni nearest across (its joined cell's furthest atom, of Si, moved 0.58 Å)"], "bonding": "shortest distance across 2.73 Å (Si–In, the film's atom first); contacts within 1.17 times their covalent radii and 0.7 Å of both atoms' shortest: Si–In 3.6 per nm² at 2.73–2.78 Å, Zr–In 14.5 per nm² at 2.87–3.36 Å, Zr–Ni 4.8 per nm² at 3.14–3.32 Å", "structure": {"cell_A": [[0.0, 7.581, 0.0], [-10.943, -3.791, 0.0], [0.0, 0.0, 43.2]], "symbols": "In Ni In Ni In In Ni In Ni In In Ni In Ni In In Ni In Ni In In Ni In Ni In In Ni In Ni In In Ni In Ni In In Ni In Ni In In Ni In Ni In In Ni In Ni In In Ni In Ni In In Ni In Ni In In Ni In Ni In In Ni In Ni In In Ni In Ni In Si Si Zr Si Si Zr Si Si Zr Si Si Zr Si Si Zr Si Si Zr Si Si Zr Si Si Zr Si Si Zr Si Si Zr Si Si Zr Si Si Zr Si Si Zr Si Si Zr Si Si Zr Si Si Zr Si Si Zr Si Si Zr Si Si Zr Si Si Zr Si Si Zr Si Si Zr Si Si Zr Si Si Zr", "substrate_atoms": 75, "positions_from_the_learned_potential_A": [[-8.75, 2.53, 7.28], [-6.56, 1.26, 8.37], [-8.75, -0.0, 9.08], [-8.75, 2.53, 9.94], [-6.57, 1.26, 10.98], [-8.75, 2.53, 12.53], [-6.57, 1.26, 13.65], [-8.75, -0.0, 14.39], [-8.75, 2.53, 15.14], [-6.57, 1.26, 16.25], [-8.74, 2.53, 17.82], [-6.55, 1.27, 18.87], [-8.72, -0.0, 19.68], [-8.75, 2.57, 20.48], [-6.42, 1.25, 21.49], [-4.37, 2.53, 7.28], [-2.18, 1.26, 8.37], [-4.38, -0.0, 9.08], [-4.38, 2.53, 9.94], [-2.19, 1.26, 10.98], [-4.38, 2.53, 12.53], [-2.19, 1.26, 13.65], [-4.38, -0.0, 14.39], [-4.38, 2.53, 15.14], [-2.19, 1.26, 16.25], [-4.39, 2.52, 17.78], [-2.19, 1.27, 18.85], [-4.36, -0.02, 19.65], [-4.33, 2.52, 20.38], [-2.19, 1.3, 21.5], [-6.56, -1.26, 7.28], [-4.37, 5.05, 8.37], [-6.56, 3.79, 9.08], [-6.57, -1.26, 9.94], [-4.38, 5.05, 10.98], [-6.57, -1.26, 12.53], [-4.38, 5.05, 13.65], [-6.57, 3.79, 14.39], [-6.57, -1.26, 15.14], [-4.38, 5.05, 16.25], [-6.58, -1.26, 17.82], [-4.4, 5.06, 18.81], [-6.59, 3.79, 19.68], [-6.56, -1.22, 20.48], [-4.38, 4.93, 21.34], [-10.94, -1.26, 7.28], [-8.75, -2.53, 8.37], [-10.94, 3.79, 9.08], [-10.94, -1.26, 9.94], [-8.75, -2.53, 10.98], [-0.0, 2.53, 12.53], [-8.75, -2.53, 13.65], [0.0, 0.0, 14.39], [-0.0, 2.53, 15.14], [-8.75, -2.53, 16.25], [-10.93, -1.27, 17.78], [-8.77, -2.52, 18.86], [-0.02, 7.56, 19.66], [-0.04, 2.52, 20.38], [-8.89, -2.55, 21.48], [-2.18, 6.32, 7.28], [-10.94, 1.26, 8.37], [-2.19, 3.79, 9.08], [-2.19, 6.32, 9.94], [-10.94, 1.26, 10.98], [-2.19, 6.32, 12.53], [-0.0, 5.05, 13.65], [-2.19, 3.79, 14.39], [-2.19, 6.32, 15.14], [-0.0, 5.05, 16.25], [-2.19, 6.34, 17.82], [-10.92, 1.27, 18.81], [-2.19, 3.8, 19.57], [-2.19, 6.38, 20.51], [-10.93, 1.14, 21.35], [-0.39, 4.9, 35.92], [-2.2, 3.01, 35.9], [-2.21, 4.9, 33.75], [-0.38, 3.01, 33.05], [-2.21, 6.8, 31.48], [-0.38, 4.91, 30.71], [-0.38, 6.8, 28.59], [-2.2, 4.91, 28.57], [-2.21, 3.03, 26.46], [-0.39, 4.91, 25.54], [-2.21, 4.89, 23.9], [-0.41, 6.87, 23.44], [-0.39, 1.11, 35.92], [-2.2, 6.81, 35.9], [-2.21, 1.11, 33.75], [-0.38, 6.8, 33.05], [-2.21, 3.01, 31.48], [-0.38, 1.12, 30.71], [-0.38, 3.01, 28.59], [-2.2, 1.12, 28.57], [-2.21, 6.78, 26.47], [-0.38, 1.11, 25.74], [-2.21, 1.12, 24.22], [-0.37, 2.94, 23.48], [-4.03, 4.9, 35.92], [-5.85, 3.01, 35.9], [-5.85, 4.9, 33.75], [-4.03, 3.01, 33.05], [-5.85, -0.78, 31.48], [-4.03, 4.91, 30.71], [-4.03, -0.78, 28.59], [-5.85, 4.91, 28.57], [-5.85, 3.02, 26.47], [-4.02, 4.91, 25.54], [-5.85, 4.9, 23.95], [-4.01, -0.72, 23.44], [-4.03, 1.11, 35.92], [-5.85, -0.78, 35.9], [-5.85, 1.11, 33.75], [-4.03, -0.78, 33.05], [-5.85, 3.01, 31.48], [-4.03, 1.12, 30.71], [-4.03, 3.01, 28.59], [-5.85, 1.12, 28.57], [-5.85, -0.79, 26.47], [-4.03, 1.11, 25.75], [-5.85, 1.12, 24.18], [-4.04, 2.94, 23.48], [-7.68, 4.9, 35.92], [-9.5, 3.01, 35.9], [-9.5, -2.68, 33.75], [-7.68, 3.01, 33.05], [-9.5, -0.78, 31.48], [-7.68, 4.91, 30.71], [-7.68, -0.78, 28.59], [-9.5, -2.67, 28.57], [-9.51, 3.01, 26.47], [-7.65, 4.91, 25.65], [-9.51, -2.67, 24.18], [-7.64, -0.77, 23.51], [-7.68, 1.11, 35.92], [-9.5, -0.78, 35.9], [-9.5, 1.11, 33.75], [-7.68, -0.78, 33.05], [-9.5, 3.01, 31.48], [-7.68, 1.12, 30.71], [-7.68, 3.01, 28.59], [-9.5, 1.12, 28.57], [-9.5, -0.77, 26.47], [-7.71, 1.12, 25.65], [-9.51, 1.11, 23.96], [-7.72, 3.02, 23.51]], "relaxed_positions_A": [[-8.75, 2.53, 7.28], [-6.56, 1.26, 8.37], [-8.75, -0.0, 9.08], [-8.75, 2.53, 9.94], [-6.57, 1.26, 10.98], [-8.75, 2.53, 12.53], [-6.57, 1.26, 13.65], [-8.75, 0.0, 14.39], [-8.75, 2.53, 15.14], [-6.57, 1.26, 16.25], [-8.73, 2.52, 17.83], [-6.55, 1.27, 18.89], [-8.73, -0.0, 19.74], [-8.76, 2.57, 20.48], [-6.44, 1.24, 21.53], [-4.37, 2.53, 7.28], [-2.18, 1.26, 8.37], [-4.38, -0.0, 9.08], [-4.38, 2.53, 9.94], [-2.19, 1.26, 10.98], [-4.38, 2.53, 12.53], [-2.19, 1.26, 13.65], [-4.38, 0.0, 14.39], [-4.38, 2.53, 15.14], [-2.19, 1.26, 16.25], [-4.38, 2.52, 17.81], [-2.19, 1.27, 18.86], [-4.36, -0.01, 19.69], [-4.35, 2.5, 20.43], [-2.18, 1.29, 21.54], [-6.56, -1.26, 7.28], [-4.37, 5.05, 8.37], [-6.56, 3.79, 9.08], [-6.57, -1.26, 9.94], [-4.38, 5.05, 10.98], [-6.57, -1.26, 12.53], [-4.38, 5.05, 13.65], [-6.57, 3.79, 14.39], [-6.57, -1.26, 15.14], [-4.38, 5.05, 16.25], [-6.58, -1.26, 17.83], [-4.41, 5.05, 18.85], [-6.59, 3.79, 19.72], [-6.54, -1.23, 20.48], [-4.36, 4.95, 21.38], [-10.94, -1.26, 7.28], [-8.75, -2.53, 8.37], [-10.94, 3.79, 9.08], [-10.94, -1.26, 9.94], [-8.75, -2.53, 10.98], [0.0, 2.53, 12.53], [-8.75, -2.53, 13.65], [0.0, 0.0, 14.39], [0.0, 2.53, 15.14], [-8.75, -2.53, 16.25], [-10.93, -1.27, 17.81], [-8.77, -2.53, 18.89], [-0.01, 7.57, 19.68], [-0.01, 2.51, 20.44], [-8.88, -2.56, 21.53], [-2.18, 6.32, 7.28], [-10.94, 1.26, 8.37], [-2.19, 3.79, 9.08], [-2.19, 6.32, 9.94], [-10.94, 1.26, 10.98], [-2.19, 6.32, 12.53], [0.0, 5.05, 13.65], [-2.19, 3.79, 14.39], [-2.19, 6.32, 15.14], [0.0, 5.05, 16.25], [-2.18, 6.32, 17.82], [-10.92, 1.25, 18.85], [-2.19, 3.79, 19.63], [-2.18, 6.4, 20.46], [-10.96, 1.17, 21.39], [-0.38, 4.89, 36.01], [-2.2, 3.01, 35.99], [-2.2, 4.9, 33.84], [-0.38, 3.0, 33.14], [-2.2, 6.79, 31.57], [-0.38, 4.9, 30.8], [-0.38, 6.8, 28.68], [-2.2, 4.9, 28.67], [-2.2, 3.01, 26.55], [-0.39, 4.9, 25.64], [-2.2, 4.88, 24.0], [-0.4, 6.85, 23.51], [-0.38, 1.1, 36.01], [-2.2, 6.8, 35.99], [-2.2, 1.11, 33.84], [-0.38, 6.79, 33.14], [-2.2, 3.0, 31.57], [-0.38, 1.11, 30.8], [-0.38, 3.0, 28.68], [-2.2, 1.11, 28.67], [-2.2, 6.79, 26.56], [-0.38, 1.11, 25.81], [-2.2, 1.12, 24.26], [-0.37, 2.95, 23.53], [-4.03, 4.89, 36.01], [-5.85, 3.01, 35.99], [-5.85, 4.9, 33.84], [-4.03, 3.0, 33.14], [-5.85, -0.79, 31.57], [-4.03, 4.9, 30.8], [-4.03, -0.79, 28.68], [-5.85, 4.9, 28.67], [-5.85, 3.01, 26.55], [-4.02, 4.9, 25.64], [-5.84, 4.88, 24.05], [-4.01, -0.73, 23.5], [-4.03, 1.1, 36.01], [-5.85, -0.78, 35.99], [-5.85, 1.11, 33.84], [-4.03, -0.79, 33.14], [-5.85, 3.0, 31.57], [-4.03, 1.11, 30.8], [-4.03, 3.0, 28.68], [-5.85, 1.11, 28.67], [-5.84, -0.78, 26.56], [-4.02, 1.11, 25.81], [-5.85, 1.12, 24.24], [-4.04, 2.94, 23.53], [-7.68, 4.89, 36.01], [-9.5, 3.01, 35.99], [-9.5, -2.69, 33.84], [-7.68, 3.0, 33.14], [-9.5, -0.79, 31.57], [-7.68, 4.9, 30.8], [-7.67, -0.79, 28.68], [-9.5, -2.68, 28.67], [-9.51, 3.01, 26.56], [-7.65, 4.9, 25.73], [-9.5, -2.67, 24.24], [-7.64, -0.78, 23.58], [-7.68, 1.1, 36.01], [-9.5, -0.78, 35.99], [-9.5, 1.11, 33.84], [-7.68, -0.79, 33.14], [-9.5, 3.0, 31.57], [-7.68, 1.11, 30.8], [-7.67, 3.0, 28.68], [-9.5, 1.11, 28.67], [-9.5, -0.79, 26.55], [-7.7, 1.11, 25.74], [-9.51, 1.1, 24.06], [-7.71, 3.01, 23.58]], "largest_force_eV_per_A": 0.021}, "notes_on_the_results": {"warnings": ["Alone, the slab of ZrSi₂ has rearranged, moving an atom of Si by 1.5 Å. Its bare levels are that slab's, and the work is measured against it."]}, "run_times": ["structure search with the learned potential PET-MAD and D3 (147 atoms): 302 s on 16 vCPUs (AMD EPYC).", "r²SCAN+rVV10 relaxation of a slab in our DFT code, 7 runs (72 to 147 atoms): 45 to 353 s each on 16 vCPUs (AMD EPYC, Intel Xeon).", "r²SCAN+rVV10 single point of a slab in our DFT code, 3 runs (147 atoms): 235 to 412 s each on 60 vCPUs (AMD EPYC, Intel Xeon).", "r²SCAN+rVV10 single point of a slab in our DFT code, 4 runs (72 to 75 atoms): 23 to 105 s each on 16 vCPUs (AMD EPYC)."]}